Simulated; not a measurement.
{"series": "H as an interstitial at the grain boundaries of TiN (rock salt)", "what_changes": "the boundary", "about": "These values are gathered from the members' own records, and the series may have further members that aren't given here. A pair of members is compared in the methods that have both. The methods disagree on it if two put it in opposite orders, each by more than any stated margin, and it's otherwise too close to tell if one is within that margin. Signs are counted likewise. A percentage is null where the mean size is within the margin. Agreement between methods doesn't show that they're right.", "quantities": [{"quantity": "segregation energy, in eV: the guest's lowest form at the boundary less its lowest in the bulk, so negative where it's bound", "methods_and_checks": ["r²SCAN relaxations, from a learned potential's search, with the other methods as single points on those structures, scaled to their own lattices. They're at 0 K, with one guest in a small periodic cell. A guest is kept to its named sort of site, in the bulk too, though it may prefer another. In our tests on 6 cases in conducting compounds, twice the area moved the lowest segregation energy by 0.03 eV on average (3% of the mean size, and at most 0.05 eV), and the change in the work of separation by 0.02 eV on average (2% of the mean size, and at most 0.03 eV). Harder searches on other potentials found a form over 0.05 eV lower, in the bulk or at the boundary, in 1 of 20 random cases, and on the faces in 1 of 20. The wider cells were of NiAl, RuAl and TiN, the searches were in those, ZrN and TaN, and neither had a silicide or an antisite. An added guest in a conducting compound has many forms. Too few measurements could be compared to pass or fail our segregation energies in conducting compounds. Against the only one, a loosely measured free energy in NiAl, r²SCAN bound the guest too strongly, by 438% of the measured size."], "members": [{"member": "Σ5 (210)[001] symmetric tilt boundary", "r²SCAN": -2.8, "PBEsol": -2.52, "RPBE": -2.5}, {"member": "Σ5 (310)[001] symmetric tilt boundary", "r²SCAN": -2.56, "PBEsol": -2.33, "RPBE": -2.32}], "agreement": {"margin": 0.05, "all methods": {"on_each_member's_sign": {"agree": 2, "disagree": 0}, "on_each_pair's_order": {"agree": 1, "disagree": 0}}, "PBEsol against r²SCAN": {"on_each_member's_sign": {"agree": 2, "disagree": 0}, "on_each_pair's_order": {"agree": 1, "disagree": 0}, "mean_difference": 0.255, "mean_absolute_difference_as_percent_of_the_mean_size": 9.5, "mean_absolute_difference_in_changes_between_members_as_percent_of_their_mean_size": 20.8}, "RPBE against r²SCAN": {"on_each_member's_sign": {"agree": 2, "disagree": 0}, "on_each_pair's_order": {"agree": 1, "disagree": 0}, "mean_difference": 0.27, "mean_absolute_difference_as_percent_of_the_mean_size": 10.1, "mean_absolute_difference_in_changes_between_members_as_percent_of_their_mean_size": 25.0}}}, {"quantity": "change in the ideal work of separation, in eV for each guest, when the boundary is parted into two free faces, with the guest in its lowest form on or just under either face", "methods_and_checks": ["r²SCAN relaxations, from a learned potential's search, with the other methods as single points on those structures, scaled to their own lattices. They're at 0 K, with one guest in a small periodic cell. A guest is kept to its named sort of site, in the bulk too, though it may prefer another. In our tests on 6 cases in conducting compounds, twice the area moved the lowest segregation energy by 0.03 eV on average (3% of the mean size, and at most 0.05 eV), and the change in the work of separation by 0.02 eV on average (2% of the mean size, and at most 0.03 eV). Harder searches on other potentials found a form over 0.05 eV lower, in the bulk or at the boundary, in 1 of 20 random cases, and on the faces in 1 of 20. The wider cells were of NiAl, RuAl and TiN, the searches were in those, ZrN and TaN, and neither had a silicide or an antisite. An added guest in a conducting compound has many forms. Too few measurements could be compared to pass or fail our changes to cohesion in conducting compounds. r²SCAN had the right sign for 0 of 2 guests that mechanical tests find to strengthen NiAl's boundaries, or for 2 of 2 with the guest left where the cut finds it. No other compound was checked."], "members": [{"member": "Σ5 (210)[001] symmetric tilt boundary", "r²SCAN": -0.44, "PBEsol": -0.37, "RPBE": -0.45}, {"member": "Σ5 (310)[001] symmetric tilt boundary", "r²SCAN": -0.64, "PBEsol": -0.55, "RPBE": -0.59}], "agreement": {"margin": 0.05, "all methods": {"on_each_member's_sign": {"agree": 2, "disagree": 0}, "on_each_pair's_order": {"agree": 1, "disagree": 0}}, "PBEsol against r²SCAN": {"on_each_member's_sign": {"agree": 2, "disagree": 0}, "on_each_pair's_order": {"agree": 1, "disagree": 0}, "mean_difference": 0.08, "mean_absolute_difference_as_percent_of_the_mean_size": 14.8, "mean_absolute_difference_in_changes_between_members_as_percent_of_their_mean_size": 10.0}, "RPBE against r²SCAN": {"on_each_member's_sign": {"agree": 2, "disagree": 0}, "on_each_pair's_order": {"agree": 1, "disagree": 0}, "mean_difference": 0.02, "mean_absolute_difference_as_percent_of_the_mean_size": 5.6, "mean_absolute_difference_in_changes_between_members_as_percent_of_their_mean_size": 30.0}}}]}